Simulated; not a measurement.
{"property": "migration barrier of a dopant or an impurity", "host": "NiSi2", "host_structure": "fluorite-type", "guest": "Zn", "defect": "Zn on a site of Ni, paired with a vacancy of Ni", "definition": "The highest point of the lowest path that was found on which the guest can travel without end in at least one direction, counted from the defect's lowest form (a form is a relaxed local minimum). As for diffusion in equilibrium, the path needn't pass through that form, though a guest that starts there has to get out of it first. In r²SCAN that form isn't the plain pair here, but the same atoms rearranged: Zn on a site of Si, with a site of Ni empty 2.3 Å from its own, and a host atom on another element's site. Only paths on which the vacancy stays within 5.3 Å of the guest's site count, so the path has any way that the vacancy needs round the guest as well as their exchange. At most one host atom may be on a site of another element, and it has to stay near the guest. It leaves out the energy to form the vacancy.", "method": "Plane-wave PAW DFT in our DFT code, on the host's r²SCAN lattice, with the supercell fixed and all atoms free. Forms were relaxed from many starts and joined by climbing-image elastic bands, in r²SCAN at 420 eV, in 96 sites with 2×2×2 k-points. In all it took 64 relaxations and 80 bands in r²SCAN. r²SCAN's barrier is from single points on the deciding structures, at 520 eV with 4×4×4 k-points. It has no spin polarisation. There is no zero-point, thermal, spin–orbit or added dispersion term.", "known_errors": "r²SCAN missed 10 measured activation energies of solutes in Cu and Al by 0.23 eV on average (at worst 0.56 too low). No other host was checked. The search can miss a lower form or path. A second one, with other random starts and twice the effort, moved 3 of 97 barriers by over 0.1 eV. VASP, on the same structures, came within 0.02 eV of 18 r²SCAN barriers of closed-shell defects in hosts with a gap, on average, and 0.11 at worst.", "doubts": ["Some of these results are doubtful; see the notes after them."], "migration_barrier_eV": {"r2SCAN": 3.55}, "r2SCAN_barrier_is_for_travel": "in all three dimensions", "highest_hop_in_which_the_guest_moves": {"top_over_the_lowest_form_eV": {"r2SCAN": 3.23}, "top_over_its_own_lower_end_in_r2SCAN_as_relaxed_eV": 2.49}, "directions": {"about": "These are r²SCAN's as relaxed, and those by extent count from form A. Directions and planes are in the conventional cell, and stand for their equivalents, which together may span more dimensions than one path does. All but the lowest had a lighter search, and so are upper bounds.", "r2SCAN_barriers_by_extent_of_travel_eV": {"in all three dimensions": 3.48}, "r2SCAN_top_of_the_lowest_path_over_the_lowest_pair_with_no_antisite_eV": 2.78}, "path": {"about": "Structures and energies here are r²SCAN's as relaxed, before the final single points, and energies count from form A. A letter stands for all of a form's copies by symmetry, and a hop may be taken either way. Up to five of the lowest forms are listed, with those on the path. Other atoms than those named may lie well off their sites.", "forms": {"A": {"r2SCAN_energy_eV": 0.0, "is": "Zn on a site of Si, with a site of Ni empty 2.3 Å from its own, and a host atom on another element's site. Nearest to the guest are 2 Ni at 2.47 Å, 4 Si at 2.51 to 2.56 Å and 3 Si at 2.77 to 2.89 Å."}, "B": {"r2SCAN_energy_eV": 0.64, "is": "Zn on a site of Ni, with a site of Si empty 2.3 Å from its own, and a host atom on another element's site. Nearest to the guest are 7 Si at 2.38 to 2.54 Å."}, "C": {"r2SCAN_energy_eV": 0.69, "is": "Zn on a site of Ni, with a site of Ni empty 3.8 Å from its own. Nearest to the guest are 8 Si at 2.43 to 2.49 Å."}, "D": {"r2SCAN_energy_eV": 1.22, "is": "Zn on a site of Ni, with a site of Si empty 4.5 Å from its own, and a host atom on another element's site. Nearest to the guest are 8 Si at 2.43 to 2.46 Å."}, "E": {"r2SCAN_energy_eV": 2.71, "is": "Zn on a site of Si, with a site of Ni empty 2.3 Å from its own, and a host atom on another element's site. Nearest to the guest are 7 Si at 2.42 to 2.86 Å and 2 Ni at 2.44 to 2.54 Å."}, "F": {"r2SCAN_energy_eV": 2.78, "is": "Zn on a site of Si, with a site of Ni empty 2.3 Å from its own, and a host atom on another element's site. Nearest to the guest are 2 Ni at 2.41 to 2.47 Å, 6 Si at 2.54 to 2.68 Å and 1 Si at 2.92 Å."}}, "hops": [{"hop": 1, "between": ["F", "A"], "largest_moves": "Ni by 2.7 Å", "r2SCAN_energies_along_it_eV": [2.78, 2.79, 2.89, 3.14, 3.48, 2.82, 1.3, 0.22, 0.0], "is_the_highest": true}, {"hop": 2, "between": ["A", "B"], "largest_moves": "Zn by 1.9 Å", "r2SCAN_energies_along_it_eV": [0.0, 0.17, 0.56, 0.75, 0.69, 0.64]}, {"hop": 3, "between": ["B", "C"], "largest_moves": "Si by 2.0 Å", "r2SCAN_energies_along_it_eV": [0.64, 0.92, 1.32, 1.14, 0.81, 0.69]}, {"hop": 4, "between": ["C", "C"], "largest_moves": "Zn by 3.8 Å", "r2SCAN_energies_along_it_eV": [0.69, 1.02, 2.44, 3.18, 3.15, 3.08, 2.11, 1.02, 0.69]}], "a_sequence_of_hops_that_repeats": [1, 1, 2, 3, 4, 3, 2], "at_the_highest_saddle": "Nearest to the guest are 2 Ni at 2.32 to 2.39 Å and 6 Si at 2.46 to 2.79 Å."}, "r2SCAN_as_relaxed_by_sites_in_the_supercell_eV": {"96": 3.48}, "structures": {"about": "The cells are the host's r²SCAN ones. The atoms are those within 4.5 Å of the guest, in Å from it, as r²SCAN relaxed them. The saddle needn't lie beside the lowest form.", "space_group": "Fm-3m (225)", "conventional_cell_ang": [[5.386, 0.0, 0.0], [0.0, 5.386, 0.0], [0.0, 0.0, 5.386]], "supercell_ang": [[0.0, 0.0, 10.772], [10.772, 0.0, 0.0], [0.0, 10.772, 0.0]], "lowest_form": ["Zn 0.00 0.00 0.00", "Ni -1.48 1.24 -1.54", "Ni -1.48 -1.54 1.24", "Si -0.07 2.51 -0.14", "Si -0.06 -0.14 2.51", "Si 1.29 -1.54 -1.53", "Si 2.56 -0.02 -0.02", "Si -2.76 -0.17 -0.16", "Si -0.15 -0.11 -2.88", "Si -0.15 -2.88 -0.11", "Si -0.02 2.42 2.42", "Si 2.55 2.48 -0.11", "Si 2.55 -0.11 2.49", "Si -2.79 2.53 -0.17", "Si -2.79 -0.17 2.53", "Si -0.09 2.53 -2.88", "Si -0.09 -2.88 2.54", "Si 2.68 -0.12 -2.92", "Si 2.68 -2.92 -0.12", "Si -2.78 -0.17 -2.86", "Si -2.78 -2.86 -0.17", "Si -0.12 -2.95 -2.95", "Si 2.54 2.44 2.44", "Ni -1.44 1.18 3.87", "Ni -1.44 3.87 1.19", "Ni 1.26 3.86 -1.51", "Ni 1.26 -1.51 3.86", "Ni 3.97 -1.50 1.19", "Ni 3.97 1.19 -1.50", "Ni -4.13 1.18 1.18"], "highest_saddle": ["Zn 0.00 0.00 0.00", "Ni 0.07 -1.79 1.47", "Ni -1.53 1.14 -1.44", "Si -0.08 2.45 -0.08", "Si 1.38 -1.56 -1.50", "Si 2.60 -0.10 0.06", "Si -0.01 0.03 2.63", "Si -2.76 -0.29 -0.03", "Si -0.15 -0.18 -2.78", "Si -0.15 -3.04 -0.27", "Si -0.04 2.40 2.55", "Si 2.54 2.43 -0.01", "Si 2.61 -0.20 2.56", "Si -0.12 2.44 -2.77", "Si -2.72 -0.28 2.50", "Si -2.82 2.48 -0.09", "Si -2.74 -2.86 -0.07", "Si -2.80 -0.24 -2.80", "Si 2.72 -0.15 -2.90", "Si 2.68 -2.98 -0.04", "Si -0.12 -3.04 -2.83", "Ni -1.44 3.78 1.27", "Ni 1.25 3.80 -1.43", "Si 2.58 2.41 2.52", "Ni 3.96 1.15 -1.43", "Si -0.13 -3.25 2.92", "Ni 1.24 -1.58 3.90", "Ni -1.52 1.11 3.98", "Ni 1.24 1.12 -4.15", "Ni -4.16 1.15 1.26", "Ni 4.02 -1.58 1.25"]}, "notes_on_the_results": {"doubts": ["In r²SCAN the search met a form with two or more host atoms on other elements' sites, 3.2 eV under the path's top. It doesn't follow such forms, and a path through them could be lower."]}, "warnings_in_any_run_including_those_set_aside": {"cutoff_below_recommended": "The cutoff of 420 eV is below the recommended 500 eV.", "neb_end_point": "The first end point is at least 2.795 eV higher than another geometry on the same side of the energy maximum, so the barrier from this end point is underestimated."}, "run_times": ["a stretch of the search, which is many r²SCAN relaxations and elastic bands, in our DFT code, 6 runs (95 atoms): 305 to 7,125 s each on 16 vCPUs (AMD EPYC).", "r²SCAN single point, at the higher cutoff and on the finer mesh, in our DFT code, 6 runs (95 atoms): 167 to 237 s each on 16 vCPUs (AMD EPYC)."]}